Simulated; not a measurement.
{"formula": "La2Cu2O2TeSe", "space_group": "P4mm", "property": "band gap", "method": {"name": "HSE06, without phonons or spin–orbit coupling, but for the values that name the coupling", "program": "dft", "known_error": "In our tests on 80 compounds of Cu or Ag, HSE06 missed the measured gap by 0.35 eV on average, and was usually too narrow."}, "notes": ["The change that spin–orbit coupling makes to the gap is from HSE06 made self-consistent with it.", "The remaining notes are on the crystal's structure and ground state.", "r²SCAN binds monovalent Cu in oxides too weakly against divalent Cu and the metal, by about 0.1 eV for each Cu atom in our test against measurement. So it makes Cu₂O unstable against CuO and Cu, though the real one is stable."], "structure": {"cell": {"a": 4.117, "c": 9.111}, "sites": [["La", "1a", 0, 0, 0], ["La", "1b", 0.5, 0.5, 0.2658], ["Cu", "2c", 0.5, 0, 0.6597], ["O", "2c", 0.5, 0, 0.134], ["Te", "1a", 0, 0, 0.4768], ["Se", "1b", 0.5, 0.5, 0.8172]], "relaxed_in": "r²SCAN", "starting_structure": "a calculated one from the Open Quantum Materials Database"}, "values": {"band_gap_eV": 2.34, "gap_type": "direct", "valence_top_at": "Γ", "conduction_bottom_at": "Γ", "least_direct_gap_eV": 2.34, "band_gap_with_spin_orbit_eV": 2.16, "least_direct_gap_with_spin_orbit_eV": 2.16}, "ground_state": {"method": "r²SCAN", "program": "dft", "energy_above_hull_meV_per_atom": 9, "band_gap_eV": 1.62, "band_gap_with_spin_orbit_eV": 1.49, "magnetic_order": "none"}, "run_times": {"this_property": ["HSE06 single point with band energies (8 atoms, 64 k-points, bands at 2 k-points): 21 s on 16 vCPUs (AMD EPYC).", "HSE06 single point (8 atoms, 32 k-points): 12 s on 16 vCPUs (AMD EPYC).", "HSE06+SOC single point (8 atoms, 32 k-points): 52 s on 16 vCPUs (AMD EPYC).", "Together these used 23 vCPU-minutes."]}}